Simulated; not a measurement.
{"formula": "Bi3ScMo2O12", "space_group": "C2/c", "property": "spin–orbit splittings at the band edges", "method": {"name": "r²SCAN with spin–orbit coupling", "program": "dft", "known_error": "In our tests on 11 semiconductors with no atom heavier than tellurium, r²SCAN's split-off energies were typically 5% under the measured ones (in Carrier and Wei, arXiv:cond-mat/0403409), while its gaps are usually too narrow, and its spin splittings have had only one test against measurement (Sakano et al., arXiv:1205.3005)."}, "notes": ["The bands, and so the gap, were made self-consistent with spin–orbit coupling, with no atom moved.", "The crystal has an inversion, which with time reversal keeps every level twofold, so no band's spins are split.", "Coordinates of k are in the reciprocal axes of the conventional cell.", "The remaining notes are on the crystal's structure and ground state.", "With spin–orbit coupling a gap in r²SCAN is usually too narrow, so it needn't be nearer the real one than the gap without."], "caution": "The crystal's structure or ground state is in some doubt; see the notes after the results.", "values": {"r²SCAN_gap_without_the_coupling_eV": 3.1, "r²SCAN_gap_with_the_coupling_eV": 2.97, "valence_top_at": "near k = (1.08, 0, −0.44)", "conduction_bottom_at": "near k = (0.29, 0, −0.44)", "valence_spin_splitting_meV": 0, "valence_spin_splitting_coefficient_α_eV_Å": 0, "conduction_spin_splitting_meV": 0, "conduction_spin_splitting_coefficient_α_eV_Å": 0}, "structure": {"cell": {"a": 17.03, "b": 11.61, "c": 5.316, "beta": 104.54}, "sites": [["Bi", "4e", 0, 0.1621, 0.25], ["Bi", "8f", 0.1542, 0.3823, 0.4339], ["Sc", "4e", 0, 0.5897, 0.25], ["Mo", "8f", 0.1695, 0.1271, 0.9302], ["O", "8f", 0.0487, 0.2945, 0.53], ["O", "8f", 0.0822, 0.4764, 0.0843], ["O", "8f", 0.097, 0.0422, 0.7222], ["O", "8f", 0.1174, 0.2145, 0.1233], ["O", "8f", 0.216, 0.2129, 0.7356], ["O", "8f", 0.2488, 0.0451, 0.1346]], "relaxed_in": "r²SCAN", "starting_structure": "a calculated one from the Materials Project"}, "ground_state": {"method": "r²SCAN", "program": "dft", "energy_above_hull_meV_per_atom": 0, "magnetic_order": "none"}, "notes_on_the_results": {"notes": ["Without the coupling, neither edge is a threefold level that lies clear of the other bands, so no split-off energy is given.", "The remaining notes are on the crystal's structure and ground state.", "The ground state's band edges weren't searched for again with spin–orbit coupling, so its gap with that may be too wide.", "Without spin–orbit coupling, a wide gap in r²SCAN of an oxide of Bi is typically within about 10% of the measured edge of absorption."]}, "run_times": {"this_property": ["r²SCAN+SOC single point with band energies (36 atoms, 24 k-points, with a search for the band edges over many further k-points): 45 s on 16 vCPUs (AMD EPYC)."]}}